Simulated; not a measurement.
{"formula": "KCd4P3", "space_group": "R-3m", "property": "elastic stiffness", "method": {"name": "r²SCAN, from the stresses under strains of about 1% with the atoms relaxed, at 0 K", "program": "dft", "known_error": "In our tests of r²SCAN on semiconductors and insulators without moments, the bulk modulus was typically 6% from the measured one (167 crystals), and the shear modulus 4%, mostly too high (57)."}, "notes": ["The constants are the independent ones, in Voigt's notation, with x along a and y in the plane of a and b.", "The first three moduli are a polycrystal's, as Hill's means of Reuss's and Voigt's bounds, and they give the sound speeds and the Debye temperature. The hydrostatic bulk modulus is a single crystal's, in the limit of zero pressure. The minimum conductivity is Cahill's estimate of what vibrations alone would carry in the same solid fully disordered, at high temperature, and isn't the crystal's.", "An elastically stable crystal can still have unstable vibrations."], "caution": "The crystal's structure or ground state is in some doubt; see the notes after the results.", "structure": {"cell": {"a": 4.366, "c": 35.675}, "sites": [["K", "3a", 0, 0, 0], ["Cd", "6c", 0, 0, 0.1982], ["Cd", "6c", 0, 0, 0.409], ["P", "3b", 0, 0, 0.5], ["P", "6c", 0, 0, 0.2706]], "relaxed_in": "r²SCAN", "starting_structure": "a measured one from the Crystallography Open Database"}, "values": {"bulk_modulus_GPa": 44.4, "shear_modulus_GPa": 25.3, "young_modulus_GPa": 63.8, "poisson_ratio": 0.26, "elastically_stable": true, "elastic_constants_GPa": {"C11": 99.3, "C12": 39.2, "C13": 21.5, "C33": 57.5, "C44": 21.0, "C14": 2.0}, "density_g_per_cm3": 4.92, "hydrostatic_bulk_modulus_GPa": 42.0, "bulk_modulus_bounds_GPa": [42.0, 46.7], "shear_modulus_bounds_GPa": [24.6, 26.0], "universal_anisotropy_index": 0.39, "bulk_over_shear_modulus": 1.75, "young_moduli_along_x_y_z_GPa": [80.3, 80.3, 50.8], "linear_compressibilities_along_x_y_z_per_TPa": [5.11, 5.11, 13.6], "longitudinal_sound_speed_km_per_s": 3.98, "transverse_sound_speed_km_per_s": 2.27, "mean_sound_speed_km_per_s": 2.52, "debye_temperature_K": 258, "minimum_lattice_thermal_conductivity_W_per_m_K": 0.56}, "ground_state": {"method": "r²SCAN", "program": "dft", "energy_above_hull_meV_per_atom": 0, "magnetic_order": "none"}, "notes_on_the_results": {"notes": ["The remaining notes are on the crystal's structure and ground state.", "In r²SCAN, a gap as narrow as this crystal's is often half the real one, or less."]}, "run_times": {"this_property": ["r²SCAN relaxation in a fixed cell for the elastic constants, 4 runs (8 atoms, 16×16×16 k-mesh): from 3.9 min to 4.8 min (both of those: 4 steps) on 16 vCPUs (AMD EPYC), summing to 18 min."]}}